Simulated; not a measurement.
{"formula": "Sr2ZnBiAs", "space_group": "P2_1/m", "property": "lattice thermal conductivity", "of": {"temperature_K": 300}, "method": {"name": "the phonons' Boltzmann equation with three-phonon, four-phonon and isotope scattering, and wave-like tunnelling between branches, on forces from r²SCAN+rVV10", "program": "The DFT code, phono3py 4.13 and FourPhonon 1.3, with our own scripts for the force constants", "known_error": "In our test of r²SCAN near 300 K on 44 crystals that are bonded in three dimensions, it lay typically 13% above single crystals' measured values and 50% above polycrystals', and one in ten was off by a factor of 2."}, "notes": ["The crystal is taken as perfectly ordered, and any mixing of its elements on one kind of site, as in a solid solution, would usually lower the conductivity, and greatly if their masses differ widely.", "The conductivity is a mean over directions, for the perfect lattice as it is at 0 K, whether or not that survives to this temperature.", "The force constants were fitted to the forces in 142 randomly displaced supercells, with Born charges found by perturbation theory with r²SCAN.", "The strongest bonds set the cubic forces' share, which says little of a loosely held atom.", "The carriers' medians are weighted by the heat that each mode carries, and that of the free path needn't be the product of the other two. These medians follow whichever modes still carry the heat, so more scattering can raise them.", "The carriers' speed along a direction is only its part that way, and the figures that name no direction are of the mean.", "Branches are counted from the lowest at each wavevector.", "The phonons' mesh has 945 wavevectors, and a listed mode's share of the heat is that of all its equivalent wavevectors together. The modes nearest Γ also stand for the longer waves that the mesh misses, so their shares, and those of the lowest frequencies, depend on the mesh.", "Tunnelling between branches is in the conductivity, and is left out of the shares of the heat and of the medians.", "An element's sites are numbered in the order in which the structure lists them.", "Wavevectors q are in the reciprocal axes of the conventional cell.", "The vibrations are calculated without spin–orbit coupling, which can shift them with such heavy atoms.", "The remaining notes are on the crystal's structure and ground state.", "Without spin–orbit coupling, the gap in r²SCAN+rVV10 of a compound of Pb, Bi or Po can be far wider than the real one, as it is in PbTe and Bi₂Te₃.", "With spin–orbit coupling a gap in r²SCAN+rVV10 is usually too narrow, so it needn't be nearer the real one than the gap without."], "structure": {"cell": {"a": 7.661, "b": 4.526, "c": 9.464, "beta": 106.24}, "sites": [["Sr", "2e", 0.1942, 0.25, 0.3977], ["Sr", "2e", 0.231, 0.25, 0.9727], ["Zn", "2e", 0.5136, 0.25, 0.7357], ["Bi", "2e", 0.6953, 0.25, 0.302], ["As", "2e", 0.8309, 0.25, 0.823]], "relaxed_in": "r²SCAN+rVV10", "starting_structure": "a calculated one from the Alexandria database"}, "values": {"conductivity_W_per_m_K": 1.4, "conductivity_by_axis_W_per_m_K": {"a": 0.99, "b": 2.4, "c": 0.9}, "principal_conductivities_W_per_m_K": [0.9, 1.0, 2.4], "isotopically_pure_conductivity_W_per_m_K": 1.4, "conductivity_in_100_nm_grains_W_per_m_K": 1.0, "conductivity_by_axis_within_one_100_nm_grain_W_per_m_K": {"a": 0.69, "b": 1.7, "c": 0.68}, "frequency_below_which_heat_is_carried_in_100_nm_grains_cm-1": {"50%": 39, "90%": 90}, "percent_of_heat_by_the_lowest_three_branches_in_100_nm_grains": 58, "lattice_thermal_diffusivity_mm2_per_s": 1.1, "isochoric_heat_capacity_MJ_per_m3_K": 1.28, "heat_carriers": {"median_free_path_nm": 21, "median_speed_km_per_s": 1.6, "median_lifetime_ps": 13, "percent_of_heat_capacity_that_carries_half_the_heat": 1.2}, "heat_carriers_along_the_best_direction": {"median_speed_km_per_s": 1.4, "median_lifetime_ps": 11, "percent_of_heat_capacity_that_carries_half_the_heat": 0.94}, "heat_carriers_along_the_worst_direction": {"median_speed_km_per_s": 1.1, "median_lifetime_ps": 13, "percent_of_heat_capacity_that_carries_half_the_heat": 0.55}, "frequency_below_which_heat_is_carried_cm-1": {"50%": 30, "90%": 81}, "percent_of_heat_by_frequency_cm-1": {"0 to 20": 29, "20 to 40": 35, "40 to 60": 15, "60 to 80": 9, "80 to 100": 5, "100 to 120": 1, "over 120": 4}, "percent_of_heat_by_branch": {"1": 24, "2": 22, "3": 22, "4": 4, "5": 3, "6": 2, "7 to 30": 22}, "modes_that_carry_the_most_heat": [{"branch": 3, "at": "q = (0, 1/15, 0)", "equivalent_wavevectors": 2, "frequency_cm-1": 19, "speed_km_per_s": 3.9, "lifetime_ps": 90, "percent_of_heat": 5.1}, {"branch": 3, "at": "q = (1/9, 1/15, 0)", "equivalent_wavevectors": 4, "frequency_cm-1": 24, "speed_km_per_s": 3.4, "lifetime_ps": 44, "percent_of_heat": 3.4}, {"branch": 2, "at": "q = (1/9, 0, 0)", "equivalent_wavevectors": 2, "frequency_cm-1": 10, "speed_km_per_s": 1.9, "lifetime_ps": 220, "percent_of_heat": 2.8}, {"branch": 1, "at": "q = (0, 1/15, 0)", "equivalent_wavevectors": 2, "frequency_cm-1": 10, "speed_km_per_s": 2.0, "lifetime_ps": 130, "percent_of_heat": 2.0}, {"branch": 2, "at": "q = (0, 1/15, 1/7)", "equivalent_wavevectors": 4, "frequency_cm-1": 14, "speed_km_per_s": 1.8, "lifetime_ps": 83, "percent_of_heat": 1.9}, {"branch": 3, "at": "q = (0, 0, 1/7)", "equivalent_wavevectors": 2, "frequency_cm-1": 16, "speed_km_per_s": 2.9, "lifetime_ps": 54, "percent_of_heat": 1.8}, {"branch": 1, "at": "q = (0, 1/15, 1/7)", "equivalent_wavevectors": 4, "frequency_cm-1": 12, "speed_km_per_s": 1.9, "lifetime_ps": 59, "percent_of_heat": 1.4}, {"branch": 3, "at": "q = (1/9, 0, −1/7)", "equivalent_wavevectors": 2, "frequency_cm-1": 16, "speed_km_per_s": 2.6, "lifetime_ps": 50, "percent_of_heat": 1.3}], "heat_capacity_weighted_anharmonic_linewidth_percent_of_frequency": 2.0, "cubic_forces_at_classical_thermal_displacements_percent_of_harmonic": 21, "four_phonon_percent_of_heat_carrying_phonons_scattering": 10, "tunnelling_percent_of_conductivity": 6}, "ground_state": {"method": "r²SCAN+rVV10", "program": "dft", "energy_above_hull_meV_per_atom": 29, "magnetic_order": "none"}, "notes_on_the_results": {"notes": ["The direction of the lowest principal value lies 11° from c.", "The conductivity would be 11% higher without four-phonon scattering, and 1% lower in the relaxation-time approximation.", "Our own correction for the longest sound waves, which phono3py's mesh samples poorly, gives 11% of the conductivity.", "The grains' walls are taken to scatter every phonon. The conductivity in grains includes 0.09 W/(m K) of tunnelling, which was calculated again with the walls' scattering added to the modes' widths. The values by axis within one grain include tunnelling.", "Tunnelling isn't calculated again for the mean values without four-phonon scattering and with one isotope of each element, but is held at 0.09 W/(m K).", "By the fitted force constants, the lowest optical mode at Γ is 36 cm⁻¹, moving the atoms mostly along c, with 56% of its kinetic energy on Bi, 25% on Sr (14% on Sr2 and 11% on Sr1) and 17% on As; and the lowest mode of the waves that double the cell, at q = (1/2, 0, 0), is 20 cm⁻¹, moving the atoms mostly along c, with 52% of its kinetic energy on Bi, 31% on Sr (16% on Sr1 and 14% on Sr2) and 16% on As. Under 40 cm⁻¹ the fit can be off by tens of cm⁻¹, and can hide a weak instability. A mode can be low because its atoms are heavy, so these shares needn't show which atom is held most loosely.", "A separate calculation of its harmonic spectrum, by frozen waves, found no imaginary mode at its own wavevectors."]}, "run_times": {"this_property": ["Drawing of randomly displaced supercells: 1 s on 4 vCPUs (Intel Xeon).", "r²SCAN+rVV10 single point, 146 runs: from 5 s (30 atoms, 2×2×2 k-mesh) to 33 s (50 atoms, 9 k-points) on 16 vCPUs (AMD EPYC), summing to 34 min.", "r²SCAN DFPT permittivity and Born charges with their ground state (10 atoms, 120 k-points, further k-points of its own for the field's response): 2.1 min on 16 vCPUs (AMD EPYC).", "phono3py and FourPhonon, phonon Boltzmann transport with three-phonon scattering and randomly sampled four-phonon processes, after a fit of force constants to given forces (10 atoms, 945 three-phonon q-points): 4.7 min on 16 vCPUs (Intel Xeon).", "Together these used 11 vCPU-hours."]}}